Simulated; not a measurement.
{"series": "Al(CH3CH(CH2)CH3)(acac)* → Al(acac)* + CH3CH(CH2)CH3* (CH3CH(CH2)CH3 is isobutyl, C4H9) (acac is acetylacetonate, C5H7O2), on the clean faces of conductors", "what_changes": "the face", "about": "These values are gathered from the members' own records, and the series may have further members that aren't given here. A pair of members is compared in the methods that have both. The methods disagree on it if two put it in opposite orders, each by more than any stated margin, and it's otherwise too close to tell if one is within that margin. Signs are counted likewise. A percentage is null where the mean size is within the margin. Agreement between methods doesn't show that they're right.", "quantities": [{"quantity": "the reaction's energy, in eV", "methods_and_checks": ["Plane-wave PAW DFT. rev-vdW-DF2 made the structures and vibrations, from starts that learned potentials proposed, and r²SCAN+rVV10, optB88-vdW and RPBE are single points on those structures. optB88-vdW is close kin to rev-vdW-DF2, so their agreement shows little, and RPBE has no dispersion, so it binds large fragments too weakly. A star marks what is adsorbed. Each fragment is alone in its cell on a clean face, where a film that grows is crowded and rough. Energies are electronic, with no zero-point energy unless they say so. Against 9 binding energies of H, O and small molecules on Ru, Rh and Ir, derived from measurements, the mean absolute error was 0.33 eV (29% of the mean size) in rev-vdW-DF2, 0.49 (43%) in r²SCAN+rVV10, 0.33 (29%) in optB88-vdW and 0.29 (25%) in RPBE. In rev-vdW-DF2, all of them were too strong. RPBE's error is mostly that of NH₃ and two alkanes, which it binds too weakly or not at all. In rev-vdW-DF2, 7 differences between them of over 0.2 eV (0.61 on average) were 25% off, and 100% had the right sign. So rev-vdW-DF2 missed our pass mark (0.2 eV and 25%, with differences under 50% off and 85% right in sign). Trends between faces are barely tested. No measured case had a halogen, a precursor or a large ligand, or was on Mo or a compound. In all 26 whole reactions that were checked against tabulated enthalpies (of metal halides, carbonyls and RuO₄), all four methods put the way from the gaseous precursor to the film too far uphill, by a mean 1.6 to 1.9 eV a molecule (47% to 57% of the mean size). Their spread doesn't show this error, and how it's shared among the steps is unknown."], "members": [{"member": "Al₃Sc(111)", "rev-vdW-DF2": 0.51, "r²SCAN+rVV10": 0.51, "optB88-vdW": 0.62, "RPBE": -0.11}, {"member": "CoAl(110)", "note": "Al(CH3CH(CH2)CH3)(acac)* had the program's warning on its electronic state: unconfirmed nonmagnetic state.", "rev-vdW-DF2": 0.23, "r²SCAN+rVV10": 0.14, "optB88-vdW": 0.31, "RPBE": -0.58}, {"member": "IrAl(110)", "rev-vdW-DF2": 0.19, "r²SCAN+rVV10": 0.2, "optB88-vdW": 0.21, "RPBE": -0.75}, {"member": "NiAl(100)", "rev-vdW-DF2": 0.4, "r²SCAN+rVV10": 0.57, "optB88-vdW": 0.52, "RPBE": 0.55}, {"member": "NiAl(110)", "rev-vdW-DF2": 0.68, "r²SCAN+rVV10": 0.54, "optB88-vdW": 0.8, "RPBE": 0.53}, {"member": "Ni₂Al₃(10-11)", "rev-vdW-DF2": 0.31, "r²SCAN+rVV10": 0.5, "optB88-vdW": 0.36, "RPBE": 0.22}, {"member": "RhAl(110)", "rev-vdW-DF2": 0.28, "r²SCAN+rVV10": 0.33, "optB88-vdW": 0.3, "RPBE": -0.63}, {"member": "RuAl(100)", "rev-vdW-DF2": 0.76, "r²SCAN+rVV10": 1.21, "optB88-vdW": 0.74, "RPBE": 0.72}, {"member": "RuAl(110)", "rev-vdW-DF2": 0.21, "r²SCAN+rVV10": 0.25, "optB88-vdW": 0.26}, {"member": "η₂-CuAl(001)", "rev-vdW-DF2": 0.5, "r²SCAN+rVV10": 0.72, "optB88-vdW": 0.5, "RPBE": 0.61}, {"member": "θ-CuAl₂(001)", "note": "Al(acac)* moves an atom of the slab by 0.81 Å, so it doesn't simply lie on the face as that was cut.", "rev-vdW-DF2": 0.78, "r²SCAN+rVV10": 0.94, "optB88-vdW": 0.73, "RPBE": 0.91}, {"member": "θ-CuAl₂(101)", "rev-vdW-DF2": 0.71, "r²SCAN+rVV10": 0.55, "optB88-vdW": 0.84, "RPBE": 0.53}]}, {"quantity": "the barrier, as the rise from the reactants to the highest of them, the top and the products, in eV", "methods_and_checks": ["Plane-wave PAW DFT. rev-vdW-DF2 made the structures and vibrations, from starts that learned potentials proposed, and r²SCAN+rVV10, optB88-vdW and RPBE are single points on those structures. optB88-vdW is close kin to rev-vdW-DF2, so their agreement shows little, and RPBE has no dispersion, so it binds large fragments too weakly. A star marks what is adsorbed. Each fragment is alone in its cell on a clean face, where a film that grows is crowded and rough. Energies are electronic, with no zero-point energy unless they say so. Against 15 barriers of small molecules on Ru, Rh, Ir and NiAl, derived from measurements (three are those of functionals that match molecular beams, one of them RPBE), the mean absolute error was 0.41 eV (46% of the mean size) in rev-vdW-DF2, 0.50 (55%) in r²SCAN+rVV10, 0.35 (39%) in optB88-vdW and 0.16 (18%) in RPBE. On average rev-vdW-DF2 put the 7 from the gas 0.56 eV (77%) too low, the 5 splittings on the surface 0.29 eV (31%) too low and the 3 recombinations 0.28 eV (22%) too high. In rev-vdW-DF2, 29 differences between them of over 0.2 eV (0.87 on average) were 58% off, and 86% had the right sign. So rev-vdW-DF2 missed our pass mark (0.2 eV and 25%, with differences under 50% off and 85% right in sign). RPBE met it. Trends between faces are barely tested. No measured case had a halogen, a precursor or a large ligand, or was on Mo or a silicide. In all 26 whole reactions that were checked against tabulated enthalpies (of metal halides, carbonyls and RuO₄), all four methods put the way from the gaseous precursor to the film too far uphill, by a mean 1.6 to 1.9 eV a molecule (47% to 57% of the mean size). Their spread doesn't show this error, and how it's shared among the steps is unknown."], "members": [{"member": "Al₃Sc(111)", "rev-vdW-DF2": 1.12, "r²SCAN+rVV10": 1.15, "optB88-vdW": 1.19, "RPBE": 0.63}, {"member": "CoAl(110)", "note": "Al(CH3CH(CH2)CH3)(acac)* had the program's warning on its electronic state: unconfirmed nonmagnetic state. ", "r²SCAN+rVV10": 0.62, "optB88-vdW": 0.73, "RPBE": 0.07}, {"member": "IrAl(110)", "r²SCAN+rVV10": 1.03, "optB88-vdW": 1.0, "RPBE": 0.13}, {"member": "NiAl(100)", "r²SCAN+rVV10": 1.5, "optB88-vdW": 1.49, "RPBE": 1.72}, {"member": "NiAl(110)", "rev-vdW-DF2": 0.94, "r²SCAN+rVV10": 0.92, "optB88-vdW": 0.98, "RPBE": 0.68}, {"member": "Ni₂Al₃(10-11)", "r²SCAN+rVV10": 1.19, "optB88-vdW": 1.3, "RPBE": 1.2}, {"member": "RhAl(110)", "optB88-vdW": 0.98, "RPBE": 0.22}, {"member": "RuAl(100)", "rev-vdW-DF2": 1.03, "r²SCAN+rVV10": 1.21, "optB88-vdW": 1.09}, {"member": "RuAl(110)", "r²SCAN+rVV10": 1.18, "optB88-vdW": 1.09, "RPBE": 0.55}, {"member": "η₂-CuAl(001)", "rev-vdW-DF2": 1.78, "r²SCAN+rVV10": 1.88, "optB88-vdW": 1.87, "RPBE": 1.48}, {"member": "θ-CuAl₂(001)", "note": "Al(acac)* moves an atom of the slab by 0.81 Å, so it doesn't simply lie on the face as that was cut.", "r²SCAN+rVV10": 1.5, "optB88-vdW": 1.54, "RPBE": 1.23}, {"member": "θ-CuAl₂(101)", "rev-vdW-DF2": 1.06, "r²SCAN+rVV10": 0.94, "optB88-vdW": 1.11, "RPBE": 1.12}]}]}